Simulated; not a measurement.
{"formula": "BaHo2CuO5", "space_group": "Pnma", "property": "the electronic and static permittivities, Born charges and optical vibrations at Γ", "method": {"name": "the dielectric response, starting from the crystal as relaxed in RPBE", "program": "our DFT code", "run_in": "RPBE", "as_run": ["Our DFT code calculated the response to a field and the vibrations at Γ by perturbation theory in RPBE, for the relaxed crystal, in its magnetic order and averaged over that order's domains."], "by_quantity": ["birefringence: RPBE, of the electrons alone, at long wavelengths; in size", "refractive index: RPBE, of the electrons alone, at long wavelengths"], "in_general": "Perturbation theory gives the electronic permittivity and, except in most magnets, the Born charges. Where it can't take the ground state's functional, another stands in. Harmonic vibrations give the ions' part. Against measurements, r²SCAN's electronic permittivity was typically 5% off (HSE06's 2%), at worst 31% high or 66% low, and the top frequency 3%. Across 120 crystals, r²SCAN's static permittivity was typically 4% off below 20, and 21% above. Our DFT code gives the electrons' response and force constants. A repeat uses VASP. Our own scripts take slopes where runs give only forces or Berry phases, impose symmetry and sum rules, find the modes, and apply Gonze and Lee's formulas.", "caveats": ["In our tests r²SCAN's ε∞ was 7% above measurement in GaAs, but 29% in Cu₂O, whose band edge has d states.", "Our PAW files hold the 4f electrons of Ho in the core, as those of a trivalent ion, so its 4f moments and levels are left out unless a method treats that shell by name."]}, "notes": ["Our DFT code calculated the response to a field and the vibrations at Γ by perturbation theory in RPBE, for the relaxed crystal, in its magnetic order and averaged over that order's domains."], "caution": "Some of these results are doubtful; see the notes after them.", "structure": {"cell": {"a": 12.306, "b": 5.731, "c": 7.313}, "sites": [["Ba", "4c", 0.0953, 0.25, 0.0661], ["Ho", "4c", 0.2142, 0.25, 0.6109], ["Ho", "4c", 0.4267, 0.25, 0.8959], ["Cu", "4c", 0.3383, 0.25, 0.2777], ["O", "4c", 0.4018, 0.25, 0.5864], ["O", "8d", 0.0695, 0.5047, 0.6572], ["O", "8d", 0.2286, 0.0033, 0.3546]], "relaxed_in": "RPBE", "starting_structure": "a measured one from the Crystallography Open Database"}, "values": {"electronic_permittivity": 6.17, "static_permittivity": 24.8, "refractive_index": 2.483, "birefringence": 0.483, "lowest_optical_vibration_at_Γ_in_cm⁻¹": 53, "highest_vibration_at_Γ_without_the_longitudinal_shift_in_cm⁻¹": 558, "highest_vibration_at_Γ_with_the_longitudinal_shift_in_cm⁻¹": 560}, "notes_on_the_results": {"notes": ["Electronic permittivity ε∞, with the ions held: 6.61 along a, 7.12 along b and 4.77 along c, with a mean of 6.17. Well below the gap and above the vibrations, the mean gives a refractive index of 2.483, and the birefringence is 0.483. In RPBE, whose gaps are usually too narrow, the least direct gap is only 0.88 eV, so the index and the figures that follow from it may be too large. In our tests r²SCAN's ε∞ was 7% above measurement in GaAs, but 29% in Cu₂O, whose band edge has d states.", "Born charges in e, as means over directions, with their range over an element's sites: Ba +2.83, Ho +3.65 to +4.18, Cu +1.51, O −2.64 to −2.38.", "Static permittivity, with the ions free and the cell held: 23.0 along a, 26.1 along b and 25.2 along c, with a mean of 24.8. Of the 18.6 that the ions add to the mean, 2.70 comes from the vibration at 235 cm⁻¹ (kinetic energy 57% O and 32% Ho), 2.46 from that at 76 cm⁻¹ (75% Ba and 15% Ho) and 2.44 from that at 172 cm⁻¹ (63% O, 19% Ho and 18% Cu). The polar vibrations' mean frequency, weighted by what each adds and taken over inverse squares, is 128 cm⁻¹.", "Optical vibrations at Γ, without the longitudinal shift, run from 53 to 558 cm⁻¹, and number 105. The lowest one's kinetic energy is 71% Ba and 23% Ho, and the highest one's 100% O. With the field that a long polar wave brings, the highest frequency in any direction is 560 cm⁻¹."], "on_the_method": {"caveats": ["In RPBE, whose gaps are usually too narrow, the least direct gap is only 0.88 eV, so the index and the figures that follow from it may be too large."]}}, "run_times": {"this_calculation": ["Our DFT code, RPBE DFPT Γ-point phonons, permittivity and Born charges with their ground state (72 atoms, 32 k-points, 144-point k-mesh for the field's response in a reduced basis, spin-polarised): 11 h on 32 vCPUs (AMD EPYC)."]}}